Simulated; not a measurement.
{"material": "amorphous Co₆₉B₁₈Zr₁₃", "nominal_atomic_percent": {"B": 18.0, "Co": 69.0, "Zr": 13.0}, "how_its_cells_were_made": "The learned potential PET-OMat-S 1.0 cooled 4 melts of about 100 atoms (starting temperature 3000 to 3300 K) at 83 to 90 K/ps, with its pressure corrected to DFT's, to 45% of their starting temperature, and then to 300 K in a few ps. VASP, in r²SCAN at one k-point, with collinear spin from a ferromagnetic start, then relaxed each glass's atoms and volume at 0 K. So fast a quench leaves more disorder than a real glass has, and the composition may really crystallise or unmix.", "cell": "Number 1 of 4. One cell's values scatter about the glass's.", "atoms_in_the_cell": {"B": 18, "Co": 68, "Zr": 13}, "structure": {"method": "A learned potential's quench, relaxed in r²SCAN by VASP.", "cubic_cell_side_angstrom": 10.369, "positions_angstrom": {"B": [[2.67, 1.26, 5.27], [3.6, 4.84, 5.98], [8.01, 6.37, 9.97], [0.94, 8.99, 5.3], [2.93, 2.55, 9.46], [8.39, 8.0, 5.16], [1.97, 2.06, 8.04], [1.67, 0.23, 7.9], [3.05, 5.57, 9.24], [10.08, 9.8, 0.57], [9.82, 0.82, 3.92], [10.36, 4.03, 10.14], [9.98, 5.38, 4.82], [4.68, 10.25, 8.82], [5.56, 9.37, 2.89], [9.42, 4.48, 3.37], [2.12, 0.96, 2.22], [0.49, 9.7, 7.0]], "Co": [[3.89, 5.32, 4.01], [8.27, 3.96, 10.23], [9.35, 5.86, 1.24], [4.8, 8.08, 4.56], [7.86, 4.12, 4.87], [3.49, 1.59, 3.46], [1.78, 3.46, 6.55], [8.85, 8.09, 0.11], [6.28, 5.43, 10.35], [6.39, 7.36, 6.3], [6.11, 0.44, 10.32], [6.53, 0.16, 7.96], [1.41, 0.16, 4.03], [8.23, 6.01, 6.03], [6.15, 3.88, 8.73], [8.36, 10.11, 9.7], [5.97, 3.03, 0.75], [3.94, 2.95, 5.35], [4.9, 1.92, 9.11], [10.07, 3.59, 1.66], [7.5, 1.96, 9.12], [4.21, 6.63, 0.15], [3.74, 3.59, 2.29], [0.13, 1.01, 2.03], [3.88, 3.67, 7.72], [1.72, 5.42, 5.11], [7.62, 4.46, 2.18], [0.42, 6.02, 3.04], [4.97, 7.57, 2.25], [10.1, 3.52, 5.43], [7.23, 6.87, 1.66], [4.46, 9.37, 0.56], [9.75, 5.74, 9.28], [8.95, 0.47, 7.57], [0.51, 9.3, 9.05], [7.02, 9.21, 1.49], [1.73, 9.91, 0.92], [3.54, 9.76, 2.65], [8.57, 1.63, 5.53], [9.6, 9.8, 5.37], [8.9, 2.53, 3.47], [5.64, 0.82, 2.25], [2.77, 0.58, 9.47], [2.42, 5.64, 7.4], [2.73, 7.88, 1.24], [5.65, 4.94, 6.06], [6.98, 8.29, 3.81], [7.58, 0.26, 3.78], [0.88, 1.26, 6.34], [5.16, 5.26, 1.92], [10.22, 7.33, 5.13], [1.33, 6.7, 9.15], [1.86, 2.6, 0.91], [7.41, 5.7, 8.13], [2.66, 9.63, 6.04], [4.96, 9.07, 7.02], [0.59, 7.7, 0.76], [6.22, 5.97, 3.96], [8.49, 6.36, 3.63], [3.63, 1.08, 7.18], [3.94, 1.6, 0.97], [0.09, 5.62, 6.98], [7.3, 9.59, 6.04], [4.04, 4.08, 10.19], [1.6, 3.99, 9.0], [3.83, 6.96, 6.2], [4.87, 5.89, 8.23], [1.39, 7.67, 6.85]], "Zr": [[5.01, 0.25, 4.92], [0.14, 1.52, 9.67], [1.98, 5.25, 1.17], [3.13, 8.4, 8.7], [9.1, 7.99, 7.68], [2.36, 7.68, 3.85], [8.1, 1.52, 1.37], [1.36, 3.02, 3.66], [6.26, 8.09, 9.32], [6.27, 2.44, 6.65], [9.57, 8.76, 2.84], [9.17, 3.51, 7.71], [5.97, 3.04, 3.58]]}}, "density": {"method": "The volume that VASP's r²SCAN gave after the learned potential's quench.", "known_error": "Against 31 measured amorphous metals it was 3% high on average, and its root-mean-square error in a change was 9%.", "g_per_cm3": 8.03}}